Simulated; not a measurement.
{"property": "energy of a planar fault", "host": "Re", "host_structure": "hcp", "fault": "I1 stacking fault on (0 0 0 1)", "series": ["The I1 stacking fault on (0 0 0 1) in hcp crystals", "Planar faults in hcp Re"], "definition": "The energy is the excess over the perfect crystal, for each unit of the fault's area.", "method": "r²SCAN, with plane waves and PAW, in a periodic cell of 11 atoms with no vacuum, and one fault in its 25 Å. The stacking defines the structure, so none was searched for. The atoms and the cell relaxed along the normal, keeping the threefold symmetry. The plane waves faded out smoothly about a cutoff of 420 eV, with Gaussian smearing of 0.2 eV, and energies are taken to zero width. It was relaxed on 22×22×3 (generalised) k-points, and its energy is on 40×40×5 (generalised). The DFT code's search for lower electronic states ran on each final structure, and included magnetic ones. PBEsol, RPBE and LDA repeated it as single points on r²SCAN's structures, at 330, 330 and 330 eV. The structures were scaled by 0.997 for PBEsol, 1.009 for RPBE and 0.992 for LDA, which brings the pure host to that functional's own volume. There is no spin–orbit coupling, and no vibration or temperature. Neighbours are listed out to 3.34 Å, or to 1.22 times the nearest one's distance if that is more.", "known_errors": "Against measured intrinsic faults in eight fcc metals, three of them from compilations, the median error was 7% (11 mJ/m²) in r²SCAN, 9% in PBEsol and 21% in RPBE. Other stackings weren't checked, nor any hcp metal but Co. Cells half as long again moved 14 faults' energies by 1.2 mJ/m² (0.5%) on average, and at most by 9 (2.5%). A metal's expansion is an estimate, corrected by the finer mesh's stress and a guessed stiffness, and can differ by 0.05 Å from its relaxed structure's.", "fault_energy_mJ_per_m2": {"r2SCAN": 44.3, "PBEsol": 62.6, "RPBE": 52.3, "LDA": 70.0}, "agreement": "The methods agree on the sign. They span 25.7, or 45% of their mean size.", "at_the_fault_r2SCAN": {"energy_for_each_cell_of_the_plane_meV": 18.2, "area_of_that_cell_ang2": 6.59, "on_the_coarser_mesh_mJ_per_m2": 45.9, "expansion_along_the_normal_ang": 0.0, "before_relaxing_mJ_per_m2": 54.5, "layers_by_cubic_or_hexagonal_stacking": "hhhhhchhhhh", "nearest_inequivalent_atoms": [{"element": "Re", "height_ang": -4.47, "stacking": "hexagonal", "neighbours_ang": "3 Re at 2.727, 3 Re at 2.751, 6 Re at 2.759", "bader_charge_e": 0.0}, {"element": "Re", "height_ang": -2.22, "stacking": "hexagonal", "neighbours_ang": "3 Re at 2.735, 3 Re at 2.751, 6 Re at 2.759", "bader_charge_e": 0.02}, {"element": "Re", "height_ang": 0.0, "stacking": "cubic", "neighbours_ang": "6 Re at 2.735, 6 Re at 2.759", "bader_charge_e": -0.04}]}, "perfect_crystal_r2SCAN": {"space_group": "P6_3/mmc (194)", "unstrained_cell_to_which_the_indices_refer": {"a_ang": 2.759, "b_ang": 2.759, "c_ang": 4.461, "alpha": 90.0, "beta": 90.0, "gamma": 120.0}, "bulk_modulus_at_fixed_shape_and_sites_GPa": 387, "atoms": [{"element": "Re", "neighbours_ang": "6 Re at 2.741, 6 Re at 2.759", "bader_charge_e": 0.0}]}, "structure_r2SCAN": {"space_group": "R-3m (166)", "cell_ang": [[2.759, 0.0, 0.0], [1.379, 2.389, 0.0], [-1.379, 0.796, 24.534]], "atoms_ang": ["Re 0.000 0.000 0.009", "Re 1.379 0.796 2.222", "Re 1.379 2.389 4.472", "Re 1.379 0.796 6.685", "Re 1.379 2.389 8.929", "Re 1.379 0.796 11.152", "Re 0.000 1.593 13.376", "Re 1.379 0.796 15.619", "Re 0.000 1.593 17.833", "Re 1.379 0.796 20.083", "Re 0.000 1.593 22.295"]}, "run_times": ["r²SCAN relaxation of the perfect crystal, in the DFT code (2 atoms): 23 s on 8 vCPUs (AMD EPYC).", "r²SCAN relaxation of a fault, with single points of it and of the perfect crystal, in the DFT code (11 atoms): 383 s on 16 vCPUs (AMD EPYC 9755).", "PBEsol search for the perfect crystal's volume, in the DFT code (2 atoms): 11 s on 8 vCPUs (AMD EPYC).", "PBEsol single points on r²SCAN's structures, in the DFT code (11 atoms): 140 s on 16 vCPUs (Intel Xeon).", "RPBE search for the perfect crystal's volume, in the DFT code (2 atoms): 14 s on 8 vCPUs (AMD EPYC).", "RPBE single points on r²SCAN's structures, in the DFT code (11 atoms): 79 s on 16 vCPUs (AMD EPYC).", "LDA search for the perfect crystal's volume, in the DFT code (2 atoms): 24 s on 8 vCPUs (Intel Xeon).", "LDA single points on r²SCAN's structures, in the DFT code (11 atoms): 113 s on 16 vCPUs (Intel Xeon)."]}